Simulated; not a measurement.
{"formula": "CuPtSe3", "space_group": "C2/m", "property": "orbital make-up of the electronic states", "method": {"name": "r²SCAN, with Löwdin's projections of the states", "program": "our DFT code", "known_error": "In our tests on 61 crystals, our DFT code and VASP agreed within 0.05 eV on a centre and 1 point on a share nine times in ten, but another choice of orbitals often changes a share by 10 to 60% of itself, and typically moves a centre by 0.1 eV, or by 0.3 for an early metal's d and 0.7 for a metal's p."}, "notes": ["Our DFT code projects the states on free atoms' orbitals, made orthogonal by Löwdin's method, and our own script averages over energy, so counts and shares are approximate.", "A shell's centre is the mean energy of the middle 80% of its filled states, over all its element's atoms, and its marks are the means around their 10% and 90% points. Its count includes its share of the bonds, so a formally empty shell has one too.", "Energies are from the Fermi level, and states are counted down to −12 eV, or −17 for Se 4p. A shell may have gaps between its marks, so its centre is a mean and needn't be a level. Weight in a distant band can pull a mark far out, and the centre too.", "Densities of states are of both spins, and are converged to about 5%, except beside narrow peaks and in dips. Those at the Fermi level are averaged over about 0.1 eV, so beside a steep edge they take in its tail.", "The rest of the states lies in shells that aren't named, such as most elements' outer s, or in no orbital, as between the atoms. Most metals' empty p shells aren't projected on, so their neighbours' counts and shares take in part of that weight.", "These states are calculated without spin–orbit coupling, which would split Pt 5d and Se 4p."], "structure": {"cell": {"a": 6.398, "b": 11.315, "c": 6.044, "beta": 112.09}, "sites": [["Cu", "4i", 0.1337, 0, 0.3202], ["Pt", "4g", 0, 0.3341, 0], ["Se", "4i", 0.2628, 0, 0.7557], ["Se", "8j", 0.2307, 0.3162, 0.7454]], "relaxed_in": "r²SCAN", "starting_structure": "a calculated one from the Alexandria database"}, "values": {"filled_shells": {"Cu 3d": {"electrons_per_atom": 9.6, "centre_eV": -2.52, "lower_mark_eV": -3.8, "upper_mark_eV": -1.2}, "Pt 5d": {"electrons_per_atom": 8.4, "centre_eV": -4.13, "lower_mark_eV": -5.9, "upper_mark_eV": -1.9}, "Se 4p": {"electrons_per_atom": 4.4, "centre_eV": -3.43, "lower_mark_eV": -6.1, "upper_mark_eV": -0.7}}, "states_at_the_fermi_level_per_eV_per_atom": 0.56, "mean_states_per_eV_per_atom_in_ranges_from_the_fermi_level": {"−1.5 to 0 eV": 0.7, "−0.3 to 0 eV": 0.61, "0 to 0.3 eV": 0.48, "0 to 1.5 eV": 0.31}, "shares_at_the_fermi_level_percent": {"Se 4p": 69, "Cu 3d": 16, "Pt 5d": 11, "the rest": 4}, "states_at_the_fermi_level_per_eV_per_atom_of_its_element": {"Cu 3d": 0.45, "Pt 5d": 0.3, "Se 4p": 0.64}}, "ground_state": {"method": "r²SCAN", "program": "our DFT code", "energy_above_hull_meV_per_atom": 69, "magnetic_order": "none"}, "notes_on_the_results": {"notes": ["Within 1.5 eV of the Fermi level the density of states, per eV and atom and averaged over about 0.1 eV, is highest (0.93) at −1.00 eV. Within 1.5 eV of the Fermi level it is lowest (0.066) at +0.60 eV."]}, "run_times": {"this_property": ["Our DFT code, r²SCAN single point with density of states (10 atoms, 7×7×7 k-mesh, 2,028-point k-mesh for the density of states): 42 s on 16 vCPUs (AMD EPYC)."]}}